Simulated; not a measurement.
{"material": "amorphous SiO₂/largely crystalline HfO₂ with an oxide layer of 50% Cs and 50% Nb", "family": "dipole layers between amorphous silica and largely crystalline hafnia", "design": {"dopant": "Cs", "codopant": "Nb", "share": 50}, "added_cations_1e14_per_cm2": {"Cs": 3.63, "Nb": 3.63}, "method": "Learned potentials made this structure. NEP89 quenched the two films, and PET-MAD relaxed them, and then, with every mass set to 25 u, melted the middle of the stack at 5000 K, held it at 3200 K for 4.5 ps, cooled it to 1400 K in 9 ps and then to 100 K, and relaxed it. r²SCAN at 500 eV (PAW, Γ point, dipole correction) then relaxed it for up to 12 steps, towards 0.12 eV/Å. Atoms tagged 0 stayed where the potentials put them, and those tagged 2 moved as one body. The undoped stacks' and crystalline oxides' values were calculated beforehand in the DFT code, with the same PAW files. A threshold shift is the vacuum step of a blank, which is the same stack with a layer of HfO₂, less this stack's.", "check_against_measurements": "This method missed its check: for six elements, differences between mean shifts were 0.32 V off, where 0.25 was allowed and predicting no change gives 0.44. That supports a large change's direction, and not its size. The other quantities are unchecked. No measured shift was compared for Cs. No measured shift was compared for Nb.", "limits": "There is no silicon channel, gate metal or fixed charge, and the layer was put at the interface by hand. The potentials have no explicit long-range electrostatics. PET-MAD's energies favour large dipoles more than r²SCAN's do, so it probably exaggerates differences between layers. The slab's free faces can set its gap. The melt's height is fixed by an assumed volume for each oxide, which the added thickness mostly repeats.", "note": "This is one small glass. Its step scatters from glass to glass by 0.6 to 1.2 V, depending on the layer, so only the mean of many is a prediction. A state's shares are as the DFT code divides it among the atoms, and another division would give other shares.", "zero_of_the_shifts": "The blank only adds HfO₂ to HfO₂, which should shift nothing, yet its vacuum step lies 0.26 ± 0.05 V from that of the stack with no layer, for an unknown cause. So the zero of these shifts is unsure by about that much, and those from the blank were mostly more negative than the measured ones.", "threshold_shift_of_all_cells_V": {"mean": -1.12, "standard_error": 0.103, "cells": 126, "mean_from_the_stack_with_no_layer": -0.86}, "r2SCAN": {"vacuum_step_hafnia_less_silica_eV": -1.556, "slab_gap_eV": 2.214, "highest_filled_state_shares": {"O": 0.92, "Si": 0.06, "Hf": 0.0, "Cs": 0.02, "Nb": 0.0}, "lowest_empty_state_shares": {"O": 0.31, "Si": 0.0, "Hf": 0.05, "Cs": 0.01, "Nb": 0.63}, "threshold_shift_V": 0.142, "largest_force_left_eV_per_angstrom": 0.088, "dopants": {"Cs": {"effective_coordination_number": 6.27, "oxygen_bond_angstrom": 3.213, "share_of_its_oxygens_on_Si": 0.54, "share_of_its_oxygens_on_Hf": 0.33}, "Nb": {"effective_coordination_number": 4.58, "oxygen_bond_angstrom": 1.922, "share_of_its_oxygens_on_Si": 0.15, "share_of_its_oxygens_on_Hf": 0.7}}, "Si_O_Si_bridges": 46, "oxygens_on_one_Si": 4, "O_O_bonds": 0}, "structure_from_the_learned_potentials": {"cell_angstrom": [10.5, 10.5, 30.0], "elements": "O O O O O Si Si O Si Si Si O Si Si O O O Si O Si Si O O Si Si Si O O O O O Si O O O O O O O O Si O O O Si O O O O O O O O Si O O O Si Si O Si Si Si O Si O Si O O O O O Hf O O O Hf O Hf O O O O O O O Hf O O O Hf Hf O O O O Hf O O O O O O Hf Hf O Hf O Hf O O Hf O O Hf Hf O O Hf O Hf O Hf O Hf O Hf O O Hf O Hf O O Hf O O O O O O O Hf Hf O Cs O O O O Nb O Nb Cs O Cs Nb O O O Nb O Cs O", "tags": "10101100000011110010110100110001001100111010000101011100101101001011011021122222121211221221222121211111111222211122211221121112221212122121121111111111111111111111", "positions_angstrom": [[9.771, 7.152, 10.471], [6.463, 9.793, 5.231], [8.249, 5.804, 12.199], [7.145, 3.904, 5.612], [5.557, 5.33, 12.319], [9.322, 0.698, 8.97], [5.062, 9.721, 6.069], [4.737, 3.018, 6.155], [2.286, 0.317, 6.148], [1.471, 7.931, 7.417], [6.609, 5.971, 8.504], [3.157, 4.156, 7.885], [2.034, 5.365, 11.83], [9.566, 5.732, 11.236], [1.236, 8.086, 9.009], [3.042, 4.326, 12.562], [5.326, 6.929, 8.129], [5.747, 4.28, 6.346], [2.336, 6.767, 12.536], [3.699, 2.698, 7.344], [0.14, 8.5, 10.131], [4.863, 2.992, 11.234], [3.79, 0.089, 5.512], [4.657, 3.971, 12.562], [8.681, 3.822, 6.179], [6.807, 9.943, 8.498], [9.855, 9.816, 9.613], [5.693, 10.243, 12.26], [4.597, 8.189, 5.959], [6.177, 4.528, 7.897], [0.676, 4.201, 8.523], [3.985, 2.146, 10.118], [8.748, 3.639, 7.799], [8.982, 10.395, 5.291], [0.405, 5.189, 12.033], [6.759, 5.951, 10.082], [1.889, 9.407, 6.86], [8.011, 6.479, 7.783], [9.803, 2.086, 9.702], [7.691, 0.768, 8.917], [2.158, 4.192, 9.16], [4.516, 2.015, 8.563], [5.205, 3.422, 13.981], [9.978, 0.842, 7.508], [9.97, 1.032, 5.892], [5.452, 10.163, 7.608], [8.366, 7.775, 5.468], [2.504, 2.846, 10.012], [2.732, 6.909, 7.165], [0.934, 8.857, 11.48], [0.962, 0.732, 5.284], [1.899, 8.869, 13.9], [3.845, 0.637, 10.608], [2.148, 8.362, 12.404], [9.45, 2.54, 5.532], [2.49, 1.681, 7.022], [6.475, 7.756, 12.061], [7.912, 9.303, 5.81], [6.864, 9.296, 11.533], [6.518, 9.191, 9.892], [9.066, 6.73, 6.523], [6.742, 6.224, 11.669], [4.341, 6.862, 6.82], [4.889, 5.607, 5.915], [4.104, 10.382, 12.009], [9.337, 5.275, 5.842], [9.755, 3.587, 9.045], [8.258, 9.826, 11.958], [0.046, 7.358, 6.853], [2.324, 5.409, 10.221], [9.2, 4.543, 10.205], [7.828, 9.237, 7.443], [9.548, 9.428, 23.229], [4.004, 5.951, 21.098], [3.924, 0.875, 19.091], [0.161, 0.678, 22.95], [6.88, 7.678, 24.32], [5.728, 2.428, 24.76], [4.289, 2.426, 23.24], [2.92, 9.42, 24.702], [9.327, 7.9, 19.165], [0.476, 5.929, 24.765], [2.906, 1.342, 15.789], [5.729, 5.932, 24.76], [5.737, 5.55, 17.138], [9.278, 2.331, 21.048], [6.88, 4.179, 24.325], [2.919, 5.923, 24.713], [1.264, 4.208, 19.023], [0.162, 4.177, 22.953], [9.545, 2.429, 23.232], [2.714, 7.605, 20.624], [2.883, 0.677, 22.754], [5.408, 4.176, 22.944], [2.92, 2.419, 24.718], [3.643, 4.822, 15.738], [9.547, 5.929, 23.228], [4.243, 4.219, 19.225], [0.476, 2.426, 24.769], [1.504, 5.944, 20.802], [4.027, 2.409, 21.073], [9.353, 4.183, 19.446], [6.998, 3.771, 18.737], [0.014, 2.469, 19.36], [7.821, 4.105, 20.703], [6.535, 7.795, 18.936], [5.308, 9.392, 19.224], [5.41, 7.675, 22.934], [4.291, 5.924, 23.239], [2.886, 7.664, 22.754], [8.167, 2.432, 24.697], [7.848, 7.682, 20.569], [1.544, 9.734, 16.276], [6.758, 5.839, 20.528], [1.628, 7.674, 24.339], [1.627, 4.173, 24.345], [8.136, 4.178, 22.741], [4.014, 9.436, 20.939], [5.316, 6.02, 19.031], [8.136, 0.682, 22.74], [6.877, 0.679, 24.323], [9.28, 6.052, 21.057], [2.683, 0.73, 20.684], [8.167, 9.429, 24.69], [2.71, 4.212, 20.576], [1.512, 2.384, 20.75], [7.86, 0.643, 20.6], [2.884, 4.166, 22.761], [0.477, 9.426, 24.767], [4.293, 9.425, 23.231], [5.07, 2.615, 17.168], [1.629, 0.674, 24.341], [6.512, 0.626, 19.001], [0.164, 7.679, 22.945], [5.34, 2.413, 19.236], [5.728, 9.428, 24.753], [8.168, 5.932, 24.692], [9.426, 0.491, 19.198], [8.138, 7.676, 22.738], [9.32, 9.417, 21.132], [7.442, 3.884, 15.851], [5.406, 0.678, 22.938], [0.005, 5.955, 19.385], [2.91, 0.193, 17.344], [1.403, 0.423, 18.911], [8.7, 0.084, 16.23], [3.563, 8.863, 11.828], [9.49, 5.645, 17.434], [3.247, 0.589, 13.176], [3.995, 7.542, 19.068], [8.426, 4.096, 17.375], [4.511, 9.556, 17.352], [1.858, 0.257, 14.571], [5.066, 7.735, 14.91], [6.789, 9.415, 20.865], [8.338, 2.113, 12.595], [5.187, 4.015, 15.949], [0.314, 1.013, 14.229], [9.624, 2.664, 17.426], [1.439, 9.444, 20.999], [0.107, 9.385, 19.644], [6.711, 2.405, 20.849], [1.302, 6.561, 15.735], [1.236, 7.818, 19.066]]}, "structure_after_r2SCAN": {"cell_angstrom": [10.5, 10.5, 30.0], "elements": "O O O O O Si Si O Si Si Si O Si Si O O O Si O Si Si O O Si Si Si O O O O O Si O O O O O O O O Si O O O Si O O O O O O O O Si O O O Si Si O Si Si Si O Si O Si O O O O O Hf O O O Hf O Hf O O O O O O O Hf O O O Hf Hf O O O O Hf O O O O O O Hf Hf O Hf O Hf O O Hf O O Hf Hf O O Hf O Hf O Hf O Hf O Hf O O Hf O Hf O O Hf O O O O O O O Hf Hf O Cs O O O O Nb O Nb Cs O Cs Nb O O O Nb O Cs O", "tags": "10101100000011110010110100110001001100111010000101011100101101001011011021122222121211221221222121211111111222211122211221121112221212122121121111111111111111111111", "positions_angstrom": [[9.755, 7.166, 10.462], [6.463, 9.793, 5.231], [8.246, 5.812, 12.194], [7.145, 3.904, 5.612], [5.548, 5.328, 12.294], [9.315, 0.706, 8.965], [5.062, 9.721, 6.069], [4.737, 3.018, 6.155], [2.286, 0.317, 6.148], [1.471, 7.931, 7.417], [6.609, 5.971, 8.504], [3.157, 4.156, 7.885], [2.023, 5.39, 11.794], [9.554, 5.744, 11.217], [1.228, 8.093, 9.006], [3.024, 4.341, 12.505], [5.326, 6.929, 8.129], [5.747, 4.28, 6.346], [2.322, 6.788, 12.504], [3.699, 2.698, 7.344], [0.127, 8.512, 10.117], [4.856, 3.001, 11.193], [3.79, 0.089, 5.512], [4.63, 3.977, 12.513], [8.681, 3.822, 6.179], [6.807, 9.943, 8.498], [9.83, 9.82, 9.606], [5.684, 10.249, 12.25], [4.597, 8.189, 5.959], [6.177, 4.528, 7.897], [0.676, 4.201, 8.523], [3.972, 2.144, 10.1], [8.748, 3.639, 7.799], [8.982, 10.395, 5.291], [0.398, 5.21, 12.006], [6.774, 5.954, 10.078], [1.889, 9.407, 6.86], [8.011, 6.479, 7.783], [9.8, 2.092, 9.7], [7.683, 0.778, 8.909], [2.157, 4.19, 9.152], [4.516, 2.015, 8.563], [5.147, 3.388, 13.915], [9.978, 0.842, 7.508], [9.97, 1.032, 5.892], [5.452, 10.163, 7.608], [8.366, 7.775, 5.468], [2.489, 2.839, 10.0], [2.732, 6.909, 7.165], [0.925, 8.878, 11.458], [0.962, 0.732, 5.284], [1.902, 8.911, 13.856], [3.859, 0.627, 10.562], [2.146, 8.384, 12.37], [9.45, 2.54, 5.532], [2.49, 1.681, 7.022], [6.461, 7.756, 12.054], [7.912, 9.303, 5.81], [6.853, 9.293, 11.532], [6.518, 9.194, 9.892], [9.066, 6.73, 6.523], [6.735, 6.227, 11.662], [4.341, 6.862, 6.82], [4.889, 5.607, 5.915], [4.099, 10.381, 11.967], [9.337, 5.275, 5.842], [9.756, 3.59, 9.04], [8.244, 9.815, 11.975], [0.046, 7.358, 6.853], [2.32, 5.424, 10.189], [9.192, 4.55, 10.194], [7.828, 9.237, 7.443], [9.352, 9.514, 23.045], [3.823, 6.054, 20.902], [3.758, 0.944, 18.961], [-0.035, 0.765, 22.766], [6.684, 7.764, 24.136], [5.532, 2.514, 24.575], [4.093, 2.512, 23.056], [2.724, 9.506, 24.518], [9.132, 7.997, 18.976], [0.28, 6.015, 24.581], [2.684, 1.53, 15.62], [5.533, 6.018, 24.575], [5.509, 5.62, 17.015], [9.094, 2.412, 20.853], [6.685, 4.265, 24.141], [2.723, 6.009, 24.529], [1.101, 4.272, 18.833], [-0.034, 4.263, 22.769], [9.35, 2.515, 23.048], [2.514, 7.697, 20.44], [2.687, 0.763, 22.57], [5.213, 4.262, 22.759], [2.724, 2.505, 24.534], [3.496, 4.852, 15.51], [9.351, 6.015, 23.044], [4.062, 4.296, 19.073], [0.281, 2.512, 24.585], [1.322, 6.02, 20.615], [3.834, 2.493, 20.905], [9.189, 4.263, 19.257], [6.842, 3.819, 18.562], [-0.152, 2.541, 19.173], [7.65, 4.183, 20.512], [6.333, 7.878, 18.764], [5.11, 9.488, 19.048], [5.214, 7.761, 22.75], [4.096, 6.011, 23.055], [2.69, 7.75, 22.57], [7.972, 2.518, 24.513], [7.654, 7.766, 20.38], [1.418, 9.886, 16.141], [6.581, 5.913, 20.343], [1.433, 7.76, 24.155], [1.431, 4.26, 24.161], [7.94, 4.264, 22.556], [3.814, 9.518, 20.773], [5.102, 6.12, 18.897], [7.94, 0.769, 22.556], [6.681, 0.765, 24.139], [9.094, 6.139, 20.868], [2.487, 0.82, 20.514], [7.972, 9.515, 24.506], [2.516, 4.285, 20.393], [1.319, 2.471, 20.587], [7.671, 0.732, 20.411], [2.688, 4.252, 22.577], [0.282, 9.512, 24.582], [4.097, 9.511, 23.047], [4.83, 2.643, 17.041], [1.433, 0.76, 24.157], [6.331, 0.718, 18.832], [-0.032, 7.765, 22.761], [5.163, 2.494, 19.087], [5.533, 9.514, 24.569], [7.972, 6.018, 24.508], [9.239, 0.562, 19.005], [7.943, 7.762, 22.554], [9.129, 9.499, 20.945], [7.249, 4.017, 15.72], [5.211, 0.764, 22.754], [-0.174, 6.042, 19.204], [2.767, 0.386, 17.174], [1.224, 0.532, 18.743], [8.586, 0.153, 15.918], [3.564, 8.863, 11.783], [9.344, 5.727, 17.262], [3.231, 0.62, 13.098], [3.791, 7.656, 18.884], [8.282, 4.175, 17.216], [4.338, 9.701, 17.166], [1.752, 0.348, 14.41], [4.919, 7.843, 14.835], [6.597, 9.502, 20.678], [8.222, 2.149, 12.487], [5.024, 4.061, 15.842], [0.206, 1.052, 13.971], [9.462, 2.732, 17.236], [1.232, 9.536, 20.819], [-0.087, 9.473, 19.46], [6.529, 2.493, 20.696], [1.169, 6.593, 15.602], [1.045, 7.901, 18.898]]}, "run_times": ["melt and quench of 2 cells with the learned potential PET-MAD, 64 runs (164 atoms): 2,175 to 7,073 s each on 4 vCPUs (AMD EPYC, Intel Xeon).", "r²SCAN relaxation, 127 runs (164 atoms): 113 to 1,420 s each on 16 vCPUs (AMD EPYC, Intel Xeon).", "HSE06 single point, 4 runs (164 atoms): 481 to 994 s each on 16 vCPUs (AMD EPYC, Intel Xeon)."]}